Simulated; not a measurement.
{"material": "amorphous Ge₄₂Te₅₈", "family": "infrared chalcogenide glasses", "design": {"base": "Ge", "second": "Te", "second_percent": 58, "third": null, "third_percent": 0, "fourth": null, "fourth_percent": 0}, "nominal_atomic_percent": {"Ge": 42.0, "Te": 58.0}, "method": "A learned potential (a NEP) cooled 6 melts of about 100 atoms (starting temperature 1200 K) at 0.7 to 6.3 K/ps, under 0.3 GPa, and another, PET-MAD, annealed them. r²SCAN+rVV10 then relaxed each glass's atoms and volume at 0 K. The melts were cooled under a load, which was chosen to bring six trial glasses near their measured densities. So fast a quench leaves more disorder than a real glass has, and the composition may really crystallise or unmix. VASP then calculated the cells in r²SCAN+rVV10 at one k-point, without spin. A cell counts as relaxed if no force is over 0.15 eV/Å. A learned potential proposes how the ions follow a strain or a field, and directions in which it slides are pinned. That can leave one cell's modulus a fifth too high. The moduli are Voigt's averages, an upper bound. Neighbours are counted within 0.4 Å of the sum of their covalent radii but not across four-membered rings, and their means are over the atoms. The mean bond length averages each kind of bond's median. The formation energy is from the elements' crystals and molecules, whose runs had their own cutoff and k-meshes, with no correction. The electrons' responses are plain r²SCAN's. The spectrum is of independent electrons on a finer mesh, with the empty bands raised by HSE06's shift. Tauc's line is fitted where α is 100,000 to 400,000 per cm. The index is at 1550 nm, from that spectrum alone. The index leaves out the defects' absorption, below the Tauc gap or under 0.25 eV in r²SCAN. A nearly gapless cell's index can be a fifth from the others'.", "check_against_measurements": {"summary": "Against measurements on chalcogenide films and glasses, this method's mean error, and its root-mean-square error in a change, were: density 3% low and 4% (32 cases, and 1 with no value); Young's modulus 14% low and 20% (32 cases); index 7% high and 11% (18 cases); dielectric constant κ 4% high and 24% (8 cases, and 2 with no value); Tauc gap 22% low and 29% (27 cases). Over amorphous materials of all sorts, they were 1% high and 2% for 50 bond lengths, and 1% high and 13% for 53 coordination numbers. Between like materials the Tauc gap did no better than predicting no change. There were too few cases to judge dielectric constant κ. No formation energy or thermal conductivity was compared.", "properties": {"density": {"bar": "met", "least_change_taken_as_resolved": "10%"}, "Young's modulus": {"bar": "missed, with an error in a change of 20%, against a bar of 13% and 44% for predicting no change", "least_change_taken_as_resolved": "22%"}, "refractive index": {"bar": "missed, with an error in a change of 11%, against a bar of 3.5% and 22% for predicting no change", "least_change_taken_as_resolved": "13%"}, "mean bond length": {"bar": "missed, with an error in a change of 2.7% among films, against a bar of 2% and 22% for predicting no change", "least_change_taken_as_resolved": "4%"}, "mean coordination number": {"bar": "missed, with an error in a change of 13% (15% among films), against a bar of 10% and 69% for predicting no change", "least_change_taken_as_resolved": "17%"}}, "failed": {"Tauc gap, between like materials": "an error in a change of 29%, against a bar of 9% and 24% for predicting no change"}}, "density_g_per_cm3": {"mean": 5.574, "standard_error": 0.053, "cells": 6}, "youngs_modulus_gpa": {"mean": 28.922, "standard_error": 1.117, "cells": 6}, "refractive_index": {"mean": 4.822, "standard_error": 0.199, "cells": 4}, "mean_coordination": {"mean": 2.82, "standard_error": 0.021, "cells": 6}, "mean_bond_length_angstrom": {"mean": 2.712, "standard_error": 0.02, "cells": 6}, "formation_energy_ev_per_atom": {"mean": 0.054, "standard_error": 0.005, "cells": 6}, "reuss_lower_bound_on_youngs_modulus_gpa": 26.364, "neighbours": {"Ge": {"Ge": {"number": 0.444, "median_distance_angstrom": 2.541}, "Te": {"number": 2.996, "median_distance_angstrom": 2.716}}, "Te": {"Ge": {"number": 2.17, "median_distance_angstrom": 2.716}, "Te": {"number": 0.201, "median_distance_angstrom": 2.889}}}, "notes_on_the_results": {"remarks": ["3 of the 6 melts showed Bragg peaks at first, and ended amorphous only when cooled again, faster.", "Cell 2 gave no response to a field. Its gap in r²SCAN is under 0.25 eV, which is too narrow for a finite field.", "Cell 3 gave no response to a field. Its gap in r²SCAN is under 0.25 eV, which is too narrow for a finite field.", "Cell 4 gave no response to a field. Its gap in r²SCAN is under 0.25 eV, which is too narrow for a finite field.", "HSE06's highest filled and lowest empty levels at Γ, which may be a defect's, lie 0.72, 0.34, 0.34, 0.22 eV apart in the cells. It puts the six levels on each side of the gap 0.24 eV further apart, on average, than r²SCAN does.", "No Tauc gap is given, since the fitted line ends below the cells' lowest transitions.", "The cells' own indices are 4.423, 4.804, 4.939, 5.294, and those cells' mean density is 5.584 g/cm³.", "These cells' mean spectrum absorbs at the index's wavelength (α is about 100,000 cm⁻¹), so that figure is the real part."]}, "run_times": ["melt and quench on a learned NEP in LAMMPS, and an anneal on PET-MAD-S 1.6, 6 runs (100 atoms): 656 to 902 s each on 4 vCPUs (Intel Xeon).", "r²SCAN+rVV10 relaxation in VASP, 6 runs (100 atoms): 395 to 958 s each on 16 vCPUs (AMD EPYC, Intel Xeon).", "r²SCAN response to a field in VASP (100 atoms): 2,610 s on 16 vCPUs (AMD EPYC).", "r²SCAN+rVV10 force constants in VASP (100 atoms): 658 s on 16 vCPUs (Intel Xeon).", "r²SCAN+rVV10 elastic constants in VASP, 6 runs (100 atoms): 773 to 1,177 s each on 16 vCPUs (AMD EPYC, Intel Xeon).", "HSE06 levels in VASP, 4 runs (100 atoms): 123 to 243 s each on 16 vCPUs (AMD EPYC, Intel Xeon).", "r²SCAN optical spectrum in VASP, 4 runs (100 atoms): 327 to 457 s each on 16 vCPUs (AMD EPYC, Intel Xeon).", "r²SCAN response to a field in VASP, with no result, 3 runs: 69 to 143 s each on 16 vCPUs (AMD EPYC, Intel Xeon)."]}